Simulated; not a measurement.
{"formula": "Zn4GaAl", "space_group": "F-43m", "property": "orbital make-up of the electronic states", "method": {"name": "r²SCAN, with Löwdin's projections of the states", "program": "our DFT code", "known_error": "In our tests on 61 crystals, our DFT code and VASP agreed within 0.05 eV on a centre and 1 point on a share nine times in ten, but another choice of orbitals often changes a share by 10 to 60% of itself, and typically moves a centre by 0.1 eV, or by 0.3 for an early metal's d and 0.7 for a metal's p."}, "notes": ["Our DFT code projects the states on free atoms' orbitals, made orthogonal by Löwdin's method, and our own script averages over energy, so counts and shares are approximate.", "A shell's centre is the mean energy of the middle 80% of its filled states, over all its element's atoms, and its marks are the means around their 10% and 90% points. Its count includes its share of the bonds, so a formally empty shell has one too.", "In our tests against measurement (in arXiv:1505.05245 and arXiv:2007.11150), r²SCAN put the d states of Zn and Cd 1.6 to 3.2 eV too high.", "Energies are from the Fermi level, and states are counted down to −17 eV. A shell may have gaps between its marks, so its centre is a mean and needn't be a level. Weight in a distant band can pull a mark far out, and the centre too.", "Densities of states are of both spins, and are converged to about 5%, except beside narrow peaks and in dips. Those at the Fermi level are averaged over about 0.1 eV, so beside a steep edge they take in its tail."], "caution": "Some of these results are doubtful; see the notes after them.", "values": {"filled_shells": {"Zn 3d": {"electrons_per_atom": 10.0, "centre_eV": -8.21, "lower_mark_eV": -8.9, "upper_mark_eV": -7.6}, "Ga 4s": {"electrons_per_atom": 1.6, "centre_eV": -5.59, "lower_mark_eV": -9.7, "upper_mark_eV": -1.1}, "Ga 4p": {"electrons_per_atom": 2.7, "centre_eV": -4.22, "lower_mark_eV": -8.7, "upper_mark_eV": -0.8}, "Al 3p": {"electrons_per_atom": 2.7, "centre_eV": -4.22, "lower_mark_eV": -9.0, "upper_mark_eV": -0.9}}, "states_at_the_fermi_level_per_eV_per_atom": 0.33, "mean_states_per_eV_per_atom_in_ranges_from_the_fermi_level": {"−1.5 to 0 eV": 0.29, "−0.3 to 0 eV": 0.31, "0 to 0.3 eV": 0.31, "0 to 1.5 eV": 0.35}, "shares_at_the_fermi_level_percent": {"Ga 4p": 17, "Al 3p": 16, "Ga 4s": 7, "Zn 3d": 3, "the rest": 58}, "states_at_the_fermi_level_per_eV_per_atom_of_its_element": {"Zn 3d": 0.013, "Ga 4s": 0.13, "Ga 4p": 0.33, "Al 3p": 0.31}}, "structure": {"cell": {"a": 7.214}, "sites": [["Zn", "16e", 0.6249, 0.6249, 0.6249], ["Ga", "4a", 0, 0, 0], ["Al", "4c", 0.25, 0.25, 0.25]], "relaxed_in": "r²SCAN", "starting_structure": "a calculated one from the Alexandria database"}, "ground_state": {"method": "r²SCAN", "program": "our DFT code", "energy_above_hull_meV_per_atom": 140, "magnetic_order": "none"}, "notes_on_the_results": {"notes": ["Within 1.5 eV of the Fermi level the density of states, per eV and atom and averaged over about 0.1 eV, is highest (0.39) at +0.65 eV. Within 1.5 eV of the Fermi level it is lowest (0.24) at −1.05 eV.", "The rest of the states lies in shells that aren't named, such as most elements' outer s, or in no orbital, as between the atoms. At the Fermi level it is so large that the named shells are a poor description. Most metals' empty p shells aren't projected on, so their neighbours' counts and shares take in part of that weight."]}, "run_times": {"this_property": ["Our DFT code, r²SCAN single point with density of states (6 atoms, 9×9×9 k-mesh, 16×16×16 k-mesh for the density of states): 27 s on 4 vCPUs (Intel Xeon)."]}}